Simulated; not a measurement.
{"formula": "C6H14CuN2O6", "space_group": "P2_1", "property": "altermagnetism and spin splitting", "method": {"name": "r²SCAN+rVV10", "program": "dft", "known_error": "Its classing of a given order agreed with a second analysis for all 137 antiferromagnets in our tests, and r²SCAN overstated the largest splitting by 40% in the one metal that we set against photoemission (Yang et al., arXiv:2405.12575)."}, "notes": ["These values belong to the calculated collinear order, which may well not be the real one, and another order would have others.", "A mean splitting is over a k-mesh with points where symmetry allows no splitting, which in our tests made it typically 5% too low, and can hide most of a small one.", "The remaining notes are on the crystal's structure and ground state.", "r²SCAN binds monovalent Cu in oxides too weakly against divalent Cu and the metal, by about 0.1 eV for each Cu atom in our test against measurement. So it makes Cu₂O unstable against CuO and Cu, though the real one is stable.", "Without a U, the gap in r²SCAN+rVV10 of a compound with moments on an open d shell can be several times too narrow.", "r²SCAN+rVV10 can choose the wrong magnetic order, or give one to a crystal that really has none."], "caution": "Some of these results are doubtful; see the notes after them.", "values": {"is_altermagnet": true, "largest_spin_moment_within_a_sphere_μB": 0.65, "wave_type": "d", "mean_splitting_in_the_top_1_eV_of_filled_states_eV": 0.012, "mean_splitting_in_the_bottom_1_eV_of_empty_states_eV": 0.0, "largest_splitting_in_those_filled_states_eV": 0.059, "is_clearly_below_other_sorts_of_order": false, "best_other_order_less_best_altermagnet_meV_per_magnetic_atom": 0.0}, "structure": {"cell": {"a": 5.107, "b": 8.455, "c": 11.144, "beta": 101.3}, "sites": [["N", "2a", 0.1084, 0, 0.2608], ["N", "2a", 0.2813, 0.2877, 0.3178], ["H", "2a", -0.0194, 0.6917, 0.1729], ["H", "2a", 0.0484, 0.4617, 0.8041], ["H", "2a", 0.0771, 0.9905, 0.7971], ["H", "2a", 0.1001, 0.1362, 0.6856], ["H", "2a", 0.1794, 0.9038, 0.313], ["H", "2a", 0.2758, 0.7489, 0.9065], ["H", "2a", 0.0966, 0.7989, 0.9995], ["H", "2a", 0.2455, 0.0712, 0.1015], ["H", "2a", 0.2516, 0.5211, 0.0012], ["H", "2a", 0.4007, 0.3629, 0.9843], ["H", "2a", 0.3657, 0.7096, 0.4425], ["H", "2a", 0.4171, 0.5624, 0.224], ["H", "2a", 0.4252, 0.9347, 0.5777], ["H", "2a", 0.4865, 0.9736, 0.2117], ["Cu", "2a", 0.0065, 0.1707, 0.3678], ["C", "2a", 0.0094, 0.6007, 0.2435], ["C", "2a", 0.1987, 0.4478, 0.4817], ["C", "2a", 0.3047, 0.5801, 0.2969], ["C", "2a", 0.3217, 0.0581, 0.1999], ["C", "2a", 0.3609, 0.433, 0.3816], ["C", "2a", 0.4291, 0.2165, 0.2507], ["O", "2a", 0.0164, 0.3498, 0.4876], ["O", "2a", 0.2241, 0.4095, 0.9786], ["O", "2a", 0.2497, 0.5672, 0.5512], ["O", "2a", 0.261, 0.7431, 0.994], ["O", "2a", 0.3528, 0.7683, 0.7712], ["O", "2a", 0.4151, 0.7178, 0.3625]], "relaxed_in": "r²SCAN+rVV10", "starting_structure": "a measured one from the Crystallography Open Database"}, "ground_state": {"method": "r²SCAN+rVV10", "program": "dft", "energy_above_hull_meV_per_atom": 139, "magnetic_order": "antiferromagnetic"}, "notes_on_the_results": {"notes": ["In the calculated order, spins are parallel out to 5.11 Å, and opposed in all of the Cu–Cu pairs at 5.16 Å and in all at 6.79 Å. The real crystal's pattern can be another.", "It is an altermagnet, of d-wave type. No translation or inversion takes one spin's atoms to the other's, but a twofold screw rotation does. So the two spins' bands are split, with a sign that changes across two surfaces through Γ. Of the orders that were searched, the best that isn't an altermagnet lies within 0.5 meV per Cu of it, which is too close to rank. That compares the best order of each sort on the structure and k-points of the search's rougher runs, and so leaves out what each gains by relaxing. The two oppose about the same shares of the near pairs of spins, so a list of orders by those shares may show them as one. An order that alternates from cell to cell is no altermagnet. For each of the 7 distinct ways to double the cell, the one that is most like this order was also run, with no atom moved from this order's own relaxed structure. The lowest of those, which alternates across the (001) planes, lies within 0.5 meV per Cu of it, which is too close to rank. The energy that is given for the best other order counts the lowest of the doubled cells too.", "The splittings leave out spin–orbit coupling, and are between each band and the same band of the other spin at its k-point. The largest splitting found in the top 1 eV of the filled states is 0.059 eV, between −0.95 and −0.90 eV from the valence top, at a point near k = (0.14, 0.25, 0.36). Bands are paired in order of energy, which understates a splitting where they cross. Here k is in the reciprocal axes of the conventional cell.", "The remaining notes are on the crystal's structure and ground state.", "Its volume ends 8% smaller than in the measured structure from which it began. The calculation leaves out thermal and zero-point expansion."]}, "run_times": {"this_property": ["r²SCAN+rVV10 single point, 5 runs (spin-polarised): from 36 s (58 atoms, 48 k-points) to 54 s (116 atoms, 24 k-points) on 16 vCPUs (AMD EPYC), summing to 3.7 min.", "r²SCAN+rVV10 single point, 3 runs (116 atoms, 24 k-points, spin-polarised): 4 to 5 s each on one H100 GPU, summing to 14 s.", "Together these used 59 vCPU-minutes and 14 s of an H100."]}}